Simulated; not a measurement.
{"formula": "ScMgAu2Zn2", "space_group": "P-3m1", "property": "plasma frequency and Fermi velocity", "method": {"name": "r²SCAN", "program": "The DFT code and BoltzTraP2 26.3.1", "known_error": "In our tests on 28 metals, its plasma frequencies missed the measured ones by 13% in the median and were mostly too high, most of all in the magnets Fe and FeSn, at 1.7 and 2.6 times the measured."}, "notes": ["BoltzTraP2 interpolated the bands from 231 irreducible k-points. The sums over the Fermi surface are at 300 K, without spin–orbit coupling. The plasma frequency is Drude's, unscreened. All electrons are taken to have one mean free path λ, which isn't calculated. Correlations that make electrons heavier are left out."], "structure": {"cell": {"a": 4.439, "c": 6.154}, "sites": [["Sc", "1a", 0, 0, 0], ["Mg", "1b", 0, 0, 0.5], ["Au", "2d", "1/3", "2/3", 0.2509], ["Zn", "2d", "1/3", "2/3", 0.7387]], "relaxed_in": "r²SCAN", "starting_structure": "a calculated one from the Alexandria database"}, "values": {"plasma_frequency_eV": 5.82, "rms_fermi_velocity_1e5_m_per_s": 7.07, "resistivity_times_mean_free_path_1e-16_ohm_m2": 10.9, "lowest_plasma_frequency_eV": 5.55, "highest_plasma_frequency_eV": 5.95, "resistivity_times_mean_free_path_along_best_axis_1e-16_ohm_m2": 10.5, "resistivity_times_mean_free_path_along_worst_axis_1e-16_ohm_m2": 11.6}, "ground_state": {"method": "r²SCAN", "program": "dft", "energy_above_hull_meV_per_atom": 5, "magnetic_order": "none"}, "notes_on_the_results": {"notes": ["The plasma frequency is 5.95 eV in the ab plane and 5.55 along c, with a root mean square of 5.82. On their own k-mesh, these sums have 0.45 states per eV and atom at the Fermi level.", "The resistivity times λ is 10.5 × 10⁻¹⁶ Ω m² in the ab plane and 11.6 along c, with a harmonic mean of 10.9."]}, "run_times": {"this_property": ["r²SCAN single point with band energies, 2 runs (6 atoms, 525 k-points): 14 s (bands at 98 k-points) and 18 s (bands at 231 k-points) on 4 vCPUs (AMD EPYC).", "r²SCAN single point with band energies (6 atoms, 525 k-points, bands at 320 k-points): 8 s on 16 vCPUs (AMD EPYC).", "BoltzTraP2, band interpolation and Boltzmann transport, 2 runs (6 atoms, 6 bands): 10 s (98 irreducible k-points) and 13 s (231 irreducible k-points) on 4 vCPUs (AMD EPYC).", "Together these used 5.8 vCPU-minutes."]}}